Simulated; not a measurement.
{"property": "hyperfine couplings of a paramagnetic defect, as ESR and ENDOR would see them", "host": "rutile TiO₂", "formula": "TiO2", "defect": "Mn on a site of Ti", "symbol": "Mn_Ti", "charge": -1, "spin_S": "2", "method": "Every coupling is calculated by DFT, and not measured, in the plane-wave PAW program VASP 6.6.1 (a patched build), with the tensors as in Szász, Hornos, Marsman and Gali (Phys. Rev. B 88, 075202). Each is under its method's name: the screened hybrid HSE06; DD-PBE0, an unscreened hybrid with a share of 1/ε∞ = 0.143 of exact exchange (with ε∞ from r²SCAN in our DFT code); the meta-GGA r²SCAN; or the GGA PBEsol. With less exact exchange a trapped carrier tends to spread further. The cell has 144 sites, on r²SCAN's lattice from our DFT code, with the Γ point alone, a cutoff of 400 eV and the PAW files Mn_pv, O and Ti_sv. The starting structure and the spin came from an earlier search over sites, shapes and spins, in r²SCAN and HSE06 in our DFT code. HSE06 relaxed it at that spin, aiming at forces under 0.05 eV/Å. Each method was then made self-consistent at that one structure and spin, from HSE06's orbitals. The contact term includes VASP's perturbative term for the core's polarisation at Mn, O and Ti, which VASP finds with a GGA's potential in every method. No zero-field splitting is given, since this method can't give one for spins on heavier atoms or on separate anions. The calculation is scalar-relativistic, with no spin–orbit coupling, and so has no g shift and no orbital term. It has no vibrations either. Nuclear spins, moments and abundances are from EasySpin's table, after Stone (IAEA INDC(NDS)-0658 and 0650).", "lab_check": "For transition-metal guests' own nuclei, the method missed its check against 28 measured couplings: HSE06's median error in a coupling's size was 39%, with 8 within 30%. DD-PBE0's was 39%, r²SCAN's 51% and PBEsol's 48%. Even the 16 d³ and d⁵ ions of V to Fe, which have little orbital moment, were all too small in size in HSE06, by 30 to 57%. The 5 d⁷ and d⁸ ions of Co, Ni and Cu, whose orbital term is left out, were all too large, by 15 to 216%. For nuclei other than transition-metal guests' own, the method passed its check against 73 measured couplings of 45 centres: HSE06's median error in a coupling's size was 7%, with 65 within 30%. DD-PBE0's was 7%, r²SCAN's 10% and PBEsol's 19%. HSE06's median error in 16 measured quadrupole couplings' sizes was 8%, and 58 of 71 centres had the point group of their source's model. Signs weren't checked, and many of the measured values were read from abstracts or from others' tables. Another 8 measured centres have no finished calculation.", "known_error": "In tests in HSE06 on a few centres, the largest coupling of the atom with the most spin changed by up to 7% in a cell twice as large (5 centres, in SiC, AlN, Si₃N₄ and HfO₂), by up to 3% with a higher cutoff and finer grids (9 centres), and by under 1% when relaxed further (10). In the first two of those tests, weaker couplings changed by up to 11% and 6%. All of those were at the Γ point. For five more centres in smaller cells of InGaZnO₄, In₂O₃ and ZnO, three of them at a mean-value point, the higher cutoff and finer grids changed none by over 4%. In narrower gaps the spin reaches further, and the errors are larger: for Se⁺ in Si, in PBEsol, 512 sites on a mesh changed the nearest Si's coupling by about 20%, and a weaker one by over a factor of two. Each PAW file was tested on a few small radicals or free ions, against all-electron X2C in PySCF in the same functional, with the coupling's operator by our own code. Each isotope below has VASP's error in a for the worst test with s-like spin, and for the worst with pure p or d spin, whose a comes from polarisation alone, where there was such a test. Those errors are percentages of the all-electron HSE06 value, and a positive one lies on the side away from zero. With p or d spin, much of r²SCAN's and PBEsol's difference from HSE06 in a is this error in the core's treatment, so b and the atoms' spins compare the functionals more fairly. The field gradients weren't tested in that way. Quadrupole couplings of B, Zn, Ga, Ge and In may be somewhat off. Searching 47 defects again, with three times the random moves, found a state that was over 0.1 eV lower at 5 of their 154 stable charges (3%), all in oxides.", "definitions": "Couplings are for H = S·A·I, with the state's whole spin S, and include the sign of the isotope's magnetic moment. The isotropic part a is the contact term. The axial part b is half of the dipolar principal value of largest size, so an axial tensor has a + 2b along its axis and a − b across it. At g = 2, 28.0 MHz splits a line by 1 mT. Vzz is the electric field gradient's principal value of largest size, and η is |Vxx − Vyy|/|Vzz|. In the methods other than HSE06, b and Vzz are from the principal values whose axes lie nearest to HSE06's. An atom's spin is the net spin, in electrons, of all the space that is nearer to it than to any other atom, so a vacancy's is shared among its neighbours. The parts by angular momentum are those within its PAW sphere, which misses much of a diffuse orbital and can take in some of a neighbour's. Places are in Å from the defect's middle. They and the axes are in the Cartesian frame of the primitive cell below. A small v is a vacancy.", "notes": ["Spin lies in the d shell of Mn. Except in high-spin d⁵ and octahedral d³, the missing orbital term can change its couplings by up to a factor of three, or even their sign."], "structure_in_HSE06": {"in_words": "One Mn lies on a 6-fold site of Ti, with 6 O at 1.94 to 2.09 Å.", "atoms_as_element_x_y_z_spin": ["Mn 0.00 0.00 0.00 3.74", "O 0.89 -0.89 1.48 0.00", "O -0.89 0.89 -1.48 0.00", "O -0.89 0.89 1.48 0.00", "O 0.89 -0.89 -1.48 0.00", "O -1.48 -1.48 0.00 0.04", "O 1.48 1.48 0.00 0.04"]}, "spin_on_all_atoms_by_element": {"HSE06": {"Mn": 3.74, "O": 0.09, "Ti": 0.17}, "DD-PBE0": {"Mn": 3.65, "O": 0.12, "Ti": 0.22}, "r²SCAN": {"Mn": 3.62, "O": 0.1, "Ti": 0.27}, "PBEsol": {"Mn": 3.44, "O": 0.2, "Ti": 0.36}}, "isotopes": {"⁵⁵Mn": {"I": "5/2", "γ/2π_MHz/T": 10.529, "Q_barn": 0.33, "natural_abundance_percent": 100.0, "tests_on_radicals": {"with pure d spin": {"all_electron_a_in_HSE06_MHz": -291, "VASP's_error_percent": {"HSE06": -9, "r²SCAN": 13, "PBEsol": 0}}}}, "¹⁷O": {"I": "5/2", "γ/2π_MHz/T": -5.774, "Q_barn": -0.0256, "natural_abundance_percent": 0.038, "tests_on_radicals": {"with s-like spin": {"all_electron_a_in_HSE06_MHz": -275, "VASP's_error_percent": {"HSE06": 3, "r²SCAN": 15, "PBEsol": 6}}, "with pure p spin": {"all_electron_a_in_HSE06_MHz": -58.8, "VASP's_error_percent": {"HSE06": 5, "r²SCAN": 69, "PBEsol": 19}}, "VASP's_error_in_b_in_HSE06_percent": 2}}, "⁴⁷Ti": {"I": "5/2", "γ/2π_MHz/T": -2.404, "Q_barn": 0.302, "natural_abundance_percent": 7.44, "tests_on_radicals": {"with pure d spin": {"all_electron_a_in_HSE06_MHz": 54.8, "VASP's_error_percent": {"HSE06": 21, "r²SCAN": -7}}, "with s-like spin": {"all_electron_a_in_HSE06_MHz": -40.1, "VASP's_error_percent": {"HSE06": -18, "r²SCAN": 28, "PBEsol": -20}}, "VASP's_error_in_b_in_HSE06_percent": 6}}}, "about_the_shells": "No symmetry was imposed on the runs. The approximate point group has those of the crystal's operations that keep the nearby atoms within 0.07 Å (0.2 Å in a flexible network, if its bonds match), and the main spins and their couplings within 15%, in HSE06 or on a mesh if one was run. Spins and tensors are averaged over it, since the supercell and its k-point often have less symmetry than the defect. Where they split like nuclei by more than that, the group found is too low. A shell is the nuclei of one element that lie about as far from the defect's middle and whose principal values match within about 5% of the largest, by symmetry or by chance. Its values are their mean, and its place, neighbours and axis are those of one of them. Only the defect's own atoms, those with the most spin and the most strongly coupled are given, and none that lies nearly as close to the defect's image in the next cell. The values are for one frozen structure, whose spin can be gathered on fewer atoms than ESR finds. A real centre that hops or tunnels between like distortions shows their average, and one on another of the host's sites may differ.", "approximate_point_group": "D2h", "shells": [{"nucleus": "⁵⁵Mn", "count": 1, "role": "the defect's own and the one with the most spin in HSE06", "place_Å": "0.00 0.00 0.00", "neighbours": "6 O at 1.94 to 2.09 Å", "spin_on_each_atom": {"HSE06": 3.74, "DD-PBE0": 3.654, "r²SCAN": 3.624, "PBEsol": 3.435}, "spin_in_its_sphere_in_HSE06": {"s": 0.022, "p": 0.027, "d": 3.687}, "isotropic_a_MHz": {"HSE06": -130, "DD-PBE0": -122, "r²SCAN": -106, "PBEsol": -107}, "core's_part_of_a_in_HSE06_MHz": -242, "axial_b_MHz": {"HSE06": 31.2, "DD-PBE0": 29.3, "r²SCAN": 27.2, "PBEsol": 24.3}, "principal_values_in_HSE06_MHz": [-162, -160, -67.2], "axis_of_b_in_HSE06": "0.71 0.71 0.00", "quadrupole_coupling_eQVzz/h_MHz": {"HSE06": -55.8, "DD-PBE0": -47.7, "r²SCAN": -40.3, "PBEsol": -30.9}, "η_in_HSE06": 0.48}, {"nucleus": "¹⁷O", "count": 2, "place_Å": "-1.48 -1.48 0.00", "from_the_nearest_atom_with_the_most_spin_Å": 2.09, "neighbours": "2 Ti at 1.86 to 1.87 Å and 1 Mn at 2.09 Å", "spin_on_each_atom": {"HSE06": 0.038, "DD-PBE0": 0.037, "r²SCAN": 0.035, "PBEsol": 0.036}, "spin_in_its_sphere_in_HSE06": {"s": 0.006, "p": 0.013}, "isotropic_a_MHz": {"HSE06": -14.1, "DD-PBE0": -13.7, "r²SCAN": -13.5, "PBEsol": -11.5}, "core's_part_of_a_in_HSE06_MHz": 0.38, "axial_b_MHz": {"HSE06": -1.03, "DD-PBE0": -0.82, "r²SCAN": -0.69, "PBEsol": -0.48}, "principal_values_in_HSE06_MHz": [-16.2, -13.2, -13.0], "axis_of_b_in_HSE06": "0.71 0.71 0.00", "quadrupole_coupling_eQVzz/h_MHz": {"HSE06": -1.54, "DD-PBE0": -1.7, "r²SCAN": -1.75, "PBEsol": -2.0}, "η_in_HSE06": 0.66}, {"nucleus": "¹⁷O", "count": 4, "place_Å": "-0.89 0.89 1.48", "from_the_nearest_atom_with_the_most_spin_Å": 1.95, "neighbours": "2 Ti at 1.89 to 1.98 Å and 1 Mn at 1.95 Å", "spin_on_each_atom": {"HSE06": 0.003, "DD-PBE0": 0.01, "r²SCAN": 0.007, "PBEsol": 0.025}, "spin_in_its_sphere_in_HSE06": {"p": -0.014}, "isotropic_a_MHz": {"HSE06": -0.67, "DD-PBE0": -1.17, "r²SCAN": -2.05, "PBEsol": -1.31}, "core's_part_of_a_in_HSE06_MHz": -0.46, "axial_b_MHz": {"HSE06": 1.53, "DD-PBE0": 1.54, "r²SCAN": 1.62, "PBEsol": 1.6}, "principal_values_in_HSE06_MHz": [-2.54, 2.4, -1.86], "axis_of_b_in_HSE06": "-0.35 0.35 0.87", "quadrupole_coupling_eQVzz/h_MHz": {"HSE06": -2.9, "DD-PBE0": -2.92, "r²SCAN": -2.95, "PBEsol": -2.92}, "η_in_HSE06": 0.86}, {"nucleus": "⁴⁷Ti", "count": 2, "place_Å": "-0.01 0.01 2.90", "from_the_nearest_atom_with_the_most_spin_Å": 2.9, "neighbours": "6 O at 1.89 to 2.00 Å", "spin_on_each_atom": {"HSE06": 0.019, "DD-PBE0": 0.025, "r²SCAN": 0.029, "PBEsol": 0.037}, "spin_in_its_sphere_in_HSE06": {"s": 0.001, "d": 0.019}, "isotropic_a_MHz": {"HSE06": -0.97, "DD-PBE0": -1.03, "r²SCAN": -1.31, "PBEsol": -1.23}, "core's_part_of_a_in_HSE06_MHz": 0.27, "axial_b_MHz": {"HSE06": -0.18, "DD-PBE0": -0.18, "r²SCAN": -0.17, "PBEsol": -0.17}, "principal_values_in_HSE06_MHz": [-1.34, -0.81, -0.77], "axis_of_b_in_HSE06": "0.00 0.00 1.00", "quadrupole_coupling_eQVzz/h_MHz": {"HSE06": -21.8, "DD-PBE0": -20.9, "r²SCAN": -20.7, "PBEsol": -18.6}, "η_in_HSE06": 0.65}, {"nucleus": "¹⁷O", "count": 2, "place_Å": "-3.22 -3.22 0.00", "from_the_nearest_atom_with_the_most_spin_Å": 4.55, "neighbours": "3 Ti at 1.95 Å", "spin_on_each_atom": {"HSE06": 0.002, "DD-PBE0": 0.003, "r²SCAN": 0.003, "PBEsol": 0.005}, "isotropic_a_MHz": {"HSE06": -0.2, "DD-PBE0": -0.22, "r²SCAN": -0.26, "PBEsol": -0.21}, "core's_part_of_a_in_HSE06_MHz": -0.02, "axial_b_MHz": {"HSE06": -0.19, "DD-PBE0": -0.2, "r²SCAN": -0.22, "PBEsol": -0.23}, "principal_values_in_HSE06_MHz": [-0.57, -0.05, 0.02], "axis_of_b_in_HSE06": "0.71 0.71 0.00", "quadrupole_coupling_eQVzz/h_MHz": {"HSE06": 1.5, "DD-PBE0": 1.24, "r²SCAN": 1.13, "PBEsol": 0.79}, "η_in_HSE06": 0.51}], "agreement_between_methods": {"about": "Each is against HSE06. The overlap is 1 − Σ|s − s′|/Σ(|s| + |s′|) over all atoms, and is 1 where their spins are the same. The counts and the mean are over the shells above that have a principal value of 5 MHz or more in HSE06, and the mean is of the changes' sizes, in the principal value whose axis lies nearest to that of HSE06's largest.", "DD-PBE0": {"overlap_of_the_atoms'_spins": 0.98, "shells_with_the_same_sign_of_a": "2 of 2", "same_strongest_shell": true, "mean_change_in_the_largest_principal_value_percent": 6}, "r²SCAN": {"overlap_of_the_atoms'_spins": 0.97, "shells_with_the_same_sign_of_a": "2 of 2", "same_strongest_shell": true, "mean_change_in_the_largest_principal_value_percent": 12}, "PBEsol": {"overlap_of_the_atoms'_spins": 0.92, "shells_with_the_same_sign_of_a": "2 of 2", "same_strongest_shell": true, "mean_change_in_the_largest_principal_value_percent": 21}}, "host_crystal": {"space_group": "P4_2/mnm", "primitive_cell_Å": ["0.0000 0.0000 2.9532", "4.5962 0.0000 0.0000", "0.0000 4.5962 0.0000"], "supercell_matrix": [[3, 0, 2], [-3, 2, 0], [-3, 0, 2]], "nearest_image_Å": 12.8}, "run_times": ["a rough start in PBEsol or PBEsol+U, an HSE06 relaxation, and the couplings in HSE06 and then in the three other methods, in VASP (144 atoms): 5,054 s on 16 vCPUs (Intel Xeon)."]}